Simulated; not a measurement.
{"formula": "Cu2ZnO4", "space_group": "I4_1/a", "property": "band gap", "method": {"name": "HSE06, without phonons or spin–orbit coupling, but for the values that name the coupling", "program": "dft", "known_error": "In our one test on a compound with trivalent Cu, Ag or Au, the mixed-valent AgO, HSE06's gap was a few tenths of an eV narrower than the measured one, though it often overstates other metals' gaps between d levels."}, "notes": ["If this gap lies between the filled and the empty d levels of Cu, HSE06 may overstate it, since in pyrite it sets such levels over 1 eV farther apart than GW does (Zhang and Jiang, 2021, Front. Chem. 9, 747972).", "HSE06's band edges were sought on its k-mesh, at points where the ground state's bands lie at or near their edges, and where its own levels pointed to a narrower gap. So a place that symmetry doesn't fix is usually taken from those bands, and is only rough.", "Coordinates of k are in the reciprocal axes of the conventional cell."], "structure": {"origin_choice": 2, "cell": {"a": 5.924, "c": 8.123}, "sites": [["Cu", "8c", 0, 0, 0], ["Zn", "4b", 0, 0.25, 0.625], ["O", "16f", 0.0654, 0.0016, 0.2213]], "relaxed_in": "r²SCAN", "starting_structure": "a calculated one from the Materials Project"}, "values": {"band_gap_eV": 1.7, "gap_type": "indirect", "valence_top_at": "Γ", "conduction_bottom_at": "near k = (0, 0, 0.68)", "least_direct_gap_eV": 2.04, "least_direct_gap_at": "near k = (0, 0, 0.4)", "band_gap_with_spin_orbit_eV": 1.69}, "ground_state": {"method": "r²SCAN", "program": "dft", "energy_above_hull_meV_per_atom": 79, "band_gap_eV": 0.32, "magnetic_order": "none"}, "notes_on_the_results": {"notes": ["The gap with spin–orbit coupling is HSE06's, less the 0.01 eV that the coupling takes from the gap in r²SCAN on this structure.", "In hindsight, the test on AgO probably shows no error of HSE06's.", "The remaining notes are on the crystal's structure and ground state.", "The crystal lies 79 meV per atom above another structure of this formula, one from the Materials Project in space group Fd-3m."]}, "run_times": {"this_property": ["HSE06 single point with band energies (14 atoms, 5×5×5 k-mesh, bands at 6 k-points): 28 s on 16 vCPUs (AMD EPYC).", "r²SCAN+SOC single point with band energies (14 atoms, 5×5×5 k-mesh, with a search for the band edges over many further k-points): 14 s on 16 vCPUs (AMD EPYC).", "Together these used 11 vCPU-minutes.", "Of these, the runs added for a study of the band edges with spin–orbit coupling (methods run: r²SCAN+SOC) used 3.7 vCPU-minutes.", "A calculation may also rest on runs that weren't added for it."]}}